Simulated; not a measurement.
{"material": "amorphous SiO₂/largely crystalline HfO₂ with an oxide layer of 50% Nb and 50% Sc, at 10.9×10¹⁴ cations/cm²", "family": "thinner and thicker dipole layers between amorphous silica and largely crystalline hafnia", "design": {"dopant": "Nb", "codopant": "Sc", "share": 50, "cations": 12}, "added_cations_1e14_per_cm2": {"Nb": 5.44, "Sc": 5.44}, "method": "Learned potentials made this structure. NEP89 quenched the two films, and PET-MAD relaxed them, and then, with every mass set to 25 u, melted the middle of the stack at 5000 K, held it at 3200 K for 4.5 ps, cooled it to 1400 K in 9 ps and then to 100 K, and relaxed it. r²SCAN at 500 eV (PAW, Γ point, dipole correction) then relaxed it for up to 12 steps, towards 0.12 eV/Å. Atoms tagged 0 stayed where the potentials put them, and those tagged 2 moved as one body. The undoped stacks' and crystalline oxides' values were calculated beforehand in the DFT code, with the same PAW files. A threshold shift is the vacuum step of a blank, which is the same stack with a layer of HfO₂, less this stack's. The blank's layer has as many cations as this one. What HSE06 adds to the blank is taken from a blank with eight. No cell was tested for whether bonds still join the silica to the hafnia.", "check_against_measurements": "At this dose the method failed its check. With La, Al and Y, mean shifts from the blank were 0.37 V off, where predicting no shift gives 0.29, though the three came out in the measured order. From the stack with no layer, which wasn't the check's zero, they were 0.20 V off. The measured values were interpolated or scaled from other doses, and the other elements and quantities are unchecked at this one. No measured shift was compared for Nb. Measured with Sc alone, in other stacks: −0.05 V for a whole film of its oxide, with fixed charge taken out (Adachi et al., ECS Transactions 11(4), 157, 2007).", "limits": "There is no silicon channel, gate metal or fixed charge, and the layer was put at the interface by hand. The potentials have no explicit long-range electrostatics. PET-MAD's energies favour large dipoles more than r²SCAN's do, so it probably exaggerates differences between layers. The slab's free faces can set its gap. The melt's height is fixed by an assumed volume for each oxide, which the added thickness mostly repeats.", "note": "This is one small glass. Its step scatters from glass to glass by 0.6 to 1.2 V, depending on the layer, so only the mean of many is a prediction. A state's shares are as the DFT code divides it among the atoms, and another division would give other shares.", "zero_of_the_shifts": "The blank only adds HfO₂ to HfO₂, which should shift nothing, yet its vacuum step lies 0.41 ± 0.05 V from that of the stack with no layer, for an unknown cause. So the zero of these shifts is unsure by about that much, and those from the blank were mostly more negative than the measured ones. This layer's mean shift is negative from the blank and positive from the stack with no layer, so the calculation doesn't show which way it moves a threshold.", "threshold_shift_of_all_cells_V": {"mean": -0.199, "standard_error": 0.065, "cells": 128, "mean_from_the_stack_with_no_layer": 0.211}, "r2SCAN": {"vacuum_step_hafnia_less_silica_eV": -0.937, "slab_gap_eV": 2.972, "highest_filled_state_shares": {"Si": 0.0, "O": 0.95, "Hf": 0.05, "Sc": 0.0, "Nb": 0.0}, "lowest_empty_state_shares": {"Si": 0.0, "O": 0.31, "Hf": 0.01, "Sc": 0.05, "Nb": 0.62}, "threshold_shift_V": -0.726, "largest_force_left_eV_per_angstrom": 0.192, "dopants": {"Nb": {"effective_coordination_number": 4.61, "oxygen_bond_angstrom": 1.918, "share_of_its_oxygens_on_Si": 0.27, "share_of_its_oxygens_on_Hf": 0.27}, "Sc": {"effective_coordination_number": 4.67, "oxygen_bond_angstrom": 2.053, "share_of_its_oxygens_on_Si": 0.3, "share_of_its_oxygens_on_Hf": 0.3}}, "Si_O_Si_bridges": 42, "oxygens_on_one_Si": 12, "O_O_bonds": 0}, "structure_from_the_learned_potentials": {"cell_angstrom": [10.5, 10.5, 31.0], "elements": "Si O O Si O O O O O O O O O O Si O O O O Si O Si O Si O O O Si O O Si O Si Si O O O O O Si O O Si Si Si Si Si O O O O O O Si Si O O O Si Si Si Si O O O O O O Si Si O O O O O Hf O O Hf Hf O O O Hf Hf O Hf O Hf O O Hf O O O O O O O O O O Hf Hf O Hf O Hf Hf Hf O O Hf O O O O O O O O Hf O O O O O O Hf O O Hf O Hf Hf O Hf O Hf Hf Hf O O O Sc O Nb Nb Nb O Nb O O O O O O O Nb Sc O O Sc O Nb Sc O O O O O O O Sc O O Sc O O O", "tags": "011000001100101101111111010100100110011011101011111001101100001100000110122221121212221222111222221221211121111121112211121121211222111122212122111111111111111111111111111111111111", "positions_angstrom": [[5.218, 5.362, 8.172], [1.922, 6.01, 11.578], [7.942, 3.823, 9.515], [4.324, 3.213, 6.283], [1.137, 1.319, 6.099], [6.629, 0.207, 6.301], [0.399, 10.289, 8.253], [4.559, 6.758, 7.613], [1.979, 2.766, 10.605], [2.54, 1.099, 12.497], [2.836, 3.386, 5.641], [2.194, 7.564, 6.829], [0.805, 7.929, 10.055], [7.838, 1.337, 8.418], [1.416, 3.592, 9.347], [1.656, 5.226, 9.227], [4.456, 1.588, 6.412], [5.68, 5.73, 9.664], [4.375, 6.972, 11.482], [1.384, 3.339, 14.444], [4.125, 4.33, 11.336], [4.628, 9.59, 9.563], [4.161, 10.178, 10.995], [5.426, 3.369, 11.662], [0.028, 6.51, 5.68], [9.222, 9.44, 10.08], [10.154, 7.907, 7.834], [0.987, 6.299, 10.288], [5.563, 3.87, 5.407], [4.366, 4.037, 7.706], [1.331, 1.91, 11.825], [4.326, 9.26, 6.46], [7.028, 4.199, 6.109], [9.314, 4.625, 9.231], [9.844, 5.835, 10.308], [3.38, 8.829, 8.825], [7.637, 2.713, 6.317], [5.766, 8.461, 9.806], [4.993, 2.397, 12.886], [1.472, 2.885, 6.377], [3.647, 5.586, 13.595], [8.841, 9.686, 12.482], [5.746, 7.049, 10.632], [0.607, 7.782, 6.511], [2.03, 8.503, 14.26], [0.201, 0.11, 6.632], [9.214, 0.171, 11.274], [6.691, 4.204, 12.207], [0.795, 2.91, 12.994], [0.347, 3.424, 18.034], [7.094, 7.081, 11.509], [1.792, 2.91, 7.969], [9.182, 0.542, 6.32], [3.506, 5.692, 12.027], [7.458, 2.257, 9.761], [9.522, 5.233, 7.73], [5.933, 2.511, 10.318], [0.186, 0.861, 11.353], [10.381, 8.952, 9.066], [7.81, 1.194, 6.817], [5.103, 0.162, 6.853], [3.623, 8.076, 7.399], [10.325, 3.404, 9.5], [8.195, 1.371, 10.92], [5.194, 0.178, 8.461], [0.514, 9.245, 5.796], [6.644, 5.122, 7.404], [0.252, 3.848, 5.904], [9.777, 5.136, 6.143], [3.482, 10.28, 12.463], [1.431, 9.514, 15.424], [8.309, 4.967, 5.421], [0.132, 1.929, 21.56], [5.438, 8.478, 23.768], [5.439, 5.759, 23.584], [1.942, 7.013, 25.166], [1.94, 5.76, 23.584], [1.91, 4.6, 20.051], [8.912, 5.985, 21.452], [5.436, 1.758, 25.157], [7.21, 9.845, 21.829], [3.686, 0.465, 25.522], [3.728, 9.882, 21.865], [7.187, 9.596, 24.054], [0.188, 4.351, 24.072], [1.936, 3.233, 23.775], [3.649, 8.586, 20.164], [7.185, 2.905, 25.592], [8.935, 1.758, 25.16], [8.938, 3.236, 23.779], [1.924, 7.38, 19.982], [3.629, 3.404, 20.156], [7.158, 1.929, 21.557], [7.187, 8.16, 25.588], [1.932, 0.509, 23.571], [8.942, 5.764, 23.59], [8.935, 0.511, 23.571], [1.94, 8.48, 23.768], [0.134, 4.615, 21.903], [0.186, 2.905, 25.593], [5.436, 0.507, 23.57], [8.821, 2.015, 19.613], [3.688, 4.348, 24.064], [1.926, 0.775, 21.429], [7.188, 4.613, 21.879], [5.37, 6.024, 21.495], [3.69, 8.162, 25.587], [1.935, 6.016, 21.499], [7.111, 3.441, 20.119], [0.201, 3.432, 20.155], [7.175, 7.145, 21.673], [3.666, 4.631, 21.929], [5.439, 7.012, 25.167], [0.872, 7.402, 13.91], [9.395, 7.749, 15.72], [5.466, 9.888, 19.877], [7.185, 0.463, 25.527], [3.691, 5.716, 25.539], [5.775, 2.302, 15.58], [1.885, 2.072, 19.733], [3.535, 3.224, 18.094], [3.689, 9.596, 24.05], [8.91, 7.47, 19.833], [8.907, 4.575, 19.949], [7.189, 5.717, 25.544], [3.662, 7.163, 21.732], [8.939, 8.483, 23.776], [0.165, 9.894, 21.946], [8.914, 0.811, 21.49], [5.438, 3.232, 23.772], [0.196, 5.717, 25.547], [1.935, 1.758, 25.159], [0.127, 7.122, 21.726], [5.425, 0.737, 21.364], [7.065, 8.525, 20.2], [8.178, 9.59, 17.647], [0.19, 9.598, 24.052], [0.183, 0.463, 25.527], [8.941, 7.015, 25.172], [0.262, 8.577, 20.304], [7.188, 4.35, 24.069], [3.698, 1.9, 21.547], [3.686, 2.906, 25.588], [0.193, 8.161, 25.586], [7.612, 4.954, 13.688], [1.407, 6.697, 16.551], [1.766, 8.45, 17.032], [4.362, 1.737, 14.601], [9.647, 3.569, 16.547], [4.44, 10.481, 13.763], [6.194, 5.485, 17.111], [5.369, 4.626, 20.034], [6.697, 5.468, 15.345], [9.003, 6.418, 13.372], [9.434, 5.47, 16.879], [1.91, 9.883, 20.044], [0.234, 8.478, 18.18], [4.396, 5.664, 16.928], [9.129, 0.588, 18.149], [3.068, 5.898, 15.418], [9.1, 10.038, 19.935], [6.666, 3.815, 17.928], [8.936, 7.525, 17.636], [2.967, 3.081, 14.608], [10.16, 6.302, 14.954], [8.818, 7.795, 11.906], [3.216, 7.861, 15.16], [1.216, 4.9, 14.843], [9.213, 4.216, 14.736], [5.376, 7.419, 19.955], [3.259, 8.692, 18.043], [3.587, 1.242, 16.451], [2.491, 9.05, 12.808], [5.108, 2.218, 17.545], [8.567, 2.089, 16.946], [0.676, 2.543, 15.697], [1.932, 2.026, 17.545], [5.458, 2.078, 19.631], [7.028, 6.928, 17.93], [0.382, 0.58, 17.735]]}, "structure_after_r2SCAN": {"cell_angstrom": [10.5, 10.5, 31.0], "elements": "Si O O Si O O O O O O O O O O Si O O O O Si O Si O Si O O O Si O O Si O Si Si O O O O O Si O O Si Si Si Si Si O O O O O O Si Si O O O Si Si Si Si O O O O O O Si Si O O O O O Hf O O Hf Hf O O O Hf Hf O Hf O Hf O O Hf O O O O O O O O O O Hf Hf O Hf O Hf Hf Hf O O Hf O O O O O O O O Hf O O O O O O Hf O O Hf O Hf Hf O Hf O Hf Hf Hf O O O Sc O Nb Nb Nb O Nb O O O O O O O Nb Sc O O Sc O Nb Sc O O O O O O O Sc O O Sc O O O", "tags": "011000001100101101111111010100100110011011101011111001101100001100000110122221121212221222111222221221211121111121112211121121211222111122212122111111111111111111111111111111111111", "positions_angstrom": [[5.218, 5.362, 8.172], [1.973, 6.07, 11.551], [7.953, 3.828, 9.528], [4.324, 3.213, 6.283], [1.137, 1.319, 6.099], [6.629, 0.207, 6.301], [0.399, 10.289, 8.253], [4.559, 6.758, 7.613], [1.993, 2.722, 10.562], [2.366, 1.068, 12.499], [2.836, 3.386, 5.641], [2.194, 7.564, 6.829], [0.812, 7.945, 10.04], [7.838, 1.337, 8.418], [1.43, 3.605, 9.339], [1.675, 5.237, 9.222], [4.456, 1.588, 6.412], [5.715, 5.771, 9.639], [4.454, 6.984, 11.488], [1.052, 3.386, 14.195], [4.062, 4.359, 11.132], [4.62, 9.603, 9.554], [4.086, 10.236, 10.94], [5.279, 3.309, 11.504], [0.028, 6.51, 5.68], [9.17, 9.412, 10.028], [10.154, 7.907, 7.834], [1.006, 6.318, 10.28], [5.563, 3.87, 5.407], [4.366, 4.037, 7.706], [1.215, 1.862, 11.697], [4.326, 9.26, 6.46], [7.028, 4.199, 6.109], [9.322, 4.637, 9.241], [9.879, 5.84, 10.307], [3.38, 8.829, 8.825], [7.637, 2.713, 6.317], [5.778, 8.507, 9.81], [4.709, 2.324, 12.65], [1.472, 2.885, 6.377], [3.732, 5.482, 13.498], [8.846, 9.731, 12.451], [5.822, 7.085, 10.615], [0.607, 7.782, 6.511], [1.55, 8.491, 13.85], [0.201, 0.11, 6.632], [9.159, 0.158, 11.193], [6.528, 4.104, 12.12], [0.503, 2.842, 12.775], [-0.107, 3.377, 17.801], [7.179, 7.096, 11.451], [1.792, 2.91, 7.969], [9.182, 0.542, 6.32], [3.55, 5.698, 11.938], [7.438, 2.268, 9.735], [9.522, 5.233, 7.73], [5.878, 2.494, 10.181], [0.162, 0.785, 11.12], [10.381, 8.952, 9.066], [7.81, 1.194, 6.817], [5.103, 0.162, 6.853], [3.623, 8.076, 7.399], [10.34, 3.419, 9.502], [8.141, 1.376, 10.909], [5.194, 0.178, 8.461], [0.514, 9.245, 5.796], [6.644, 5.122, 7.404], [0.252, 3.848, 5.904], [9.777, 5.136, 6.143], [3.306, 10.232, 12.353], [1.017, 9.542, 15.014], [8.309, 4.967, 5.421], [-0.366, 1.869, 21.285], [4.919, 8.424, 23.458], [4.92, 5.705, 23.273], [1.422, 6.959, 24.855], [1.421, 5.706, 23.273], [1.406, 4.528, 19.771], [8.406, 5.961, 21.154], [4.917, 1.704, 24.847], [6.733, 9.776, 21.43], [3.167, 0.411, 25.211], [3.217, 9.82, 21.558], [6.668, 9.542, 23.744], [-0.331, 4.296, 23.761], [1.416, 3.179, 23.465], [3.103, 8.52, 19.88], [6.665, 2.851, 25.281], [8.416, 1.704, 24.849], [8.418, 3.182, 23.468], [1.416, 7.307, 19.678], [3.116, 3.343, 19.878], [6.664, 1.863, 21.282], [6.668, 8.105, 25.277], [1.412, 0.455, 23.26], [8.423, 5.71, 23.28], [8.415, 0.457, 23.26], [1.421, 8.426, 23.457], [-0.379, 4.571, 21.605], [-0.334, 2.85, 25.282], [4.917, 0.453, 23.259], [8.337, 1.98, 19.322], [3.168, 4.294, 23.754], [1.432, 0.716, 21.132], [6.68, 4.557, 21.586], [4.823, 5.941, 21.197], [3.17, 8.107, 25.276], [1.413, 5.96, 21.201], [6.637, 3.372, 19.864], [-0.31, 3.366, 19.902], [6.618, 7.06, 21.287], [3.149, 4.574, 21.628], [4.919, 6.958, 24.856], [0.295, 7.541, 13.404], [9.098, 7.779, 15.494], [4.918, 9.768, 19.555], [6.665, 0.409, 25.216], [3.172, 5.662, 25.228], [5.384, 2.361, 15.35], [1.397, 2.012, 19.443], [3.08, 3.202, 17.823], [3.17, 9.542, 23.74], [8.448, 7.483, 19.559], [8.41, 4.544, 19.666], [6.67, 5.662, 25.234], [3.135, 7.116, 21.458], [8.42, 8.428, 23.466], [-0.336, 9.83, 21.651], [8.412, 0.725, 21.173], [4.919, 3.178, 23.462], [-0.323, 5.663, 25.237], [1.415, 1.704, 24.848], [-0.373, 7.073, 21.448], [4.954, 0.644, 21.042], [6.448, 8.347, 19.751], [7.746, 9.608, 17.328], [-0.33, 9.544, 23.742], [-0.336, 0.409, 25.217], [8.422, 6.961, 24.862], [-0.226, 8.527, 20.016], [6.668, 4.296, 23.759], [3.228, 1.827, 21.235], [3.166, 2.852, 25.277], [-0.326, 8.107, 25.276], [7.206, 5.065, 13.581], [0.95, 6.664, 16.161], [1.261, 8.481, 16.643], [4.008, 1.722, 14.369], [9.177, 3.573, 16.375], [4.209, 10.398, 13.688], [5.756, 5.565, 17.017], [4.866, 4.535, 19.746], [6.384, 5.603, 15.312], [8.673, 6.355, 13.302], [9.028, 5.497, 16.737], [1.415, 9.833, 19.74], [-0.196, 8.417, 17.872], [3.975, 5.687, 16.736], [8.74, 0.553, 17.828], [2.746, 5.849, 15.138], [8.814, 10.07, 19.568], [6.242, 3.846, 17.69], [8.509, 7.54, 17.37], [2.623, 3.107, 14.414], [9.828, 6.251, 14.828], [8.966, 7.82, 11.99], [2.685, 7.78, 14.766], [0.934, 4.993, 14.342], [8.878, 4.285, 14.584], [4.755, 7.271, 19.6], [2.71, 8.687, 17.681], [3.203, 1.224, 16.188], [2.231, 9.035, 12.482], [4.686, 2.224, 17.283], [8.123, 2.066, 16.662], [0.297, 2.706, 15.482], [1.507, 2.005, 17.263], [5.022, 1.978, 19.321], [6.572, 7.069, 17.846], [-0.002, 0.518, 17.339]]}, "run_times": ["melt and quench of 2 cells with the learned potential PET-MAD, 64 runs (180 atoms): 2,268 to 5,567 s each on 4 vCPUs (AMD EPYC, Intel Xeon).", "r²SCAN relaxation, 128 runs (180 atoms): 93 to 1,139 s each on 16 vCPUs (AMD EPYC, Intel Xeon).", "HSE06 single point, 4 runs (180 atoms): 490 to 1,133 s each on 16 vCPUs (AMD EPYC, Intel Xeon)."]}